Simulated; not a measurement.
{"formula": "Y5Zr3Ni16As12", "space_group": "P-62m", "property": "surface energy and work function", "of": {"face": "(2 1 -3 0)", "terminations": ["Y, with Zr at 0.14 Å, As (out of NiAs) at 0.31 Å, Ni (out of YNiAs) at 0.65 Å, NiAs at 1.02 Å, As (out of NiAs) at 1.21 Å, Ni at 1.38 Å, Ni at 1.61 Å, NiAs at 2.11 Å, half a plane of Ni at 2.21 Å, Ni at 2.38 Å, Ni2As at 2.54 Å, Y (out of YNi) at 2.77 Å and As at 2.86 Å beneath it as cut", "Ni (out of YNi), with half a plane of Ni at 0.50 Å, As at 0.86 Å, As at 1.08 Å, Ni (out of NiAs) at 1.65 Å, ZrNi at 1.93 Å, YAs (out of YNiAs) at 2.15 Å, Ni (out of NiAs) at 2.45 Å and YAs at 2.91 Å beneath it as cut"]}, "method": {"name": "r²SCAN on a slab", "program": "dft"}, "notes": ["The cut isn't flat, but goes round some atoms.", "The slab's two sides differ, so its energy and stress are their means, and any pair of numbers is in the order of the terminations.", "The slab is bare and stoichiometric. A learned potential (PET-OMat) chose its cut and starting positions, from which r²SCAN relaxed it, with its middle held."], "caution": "Some of these results are doubtful; see the notes after them.", "values": {"mean_surface_energy_J_per_m2": null, "work_function_eV": null}, "structure": {"cell": {"a": 12.68, "c": 3.914}, "sites": [["Y", "2c", "1/3", "2/3", 0], ["Y", "3g", 0.1857, 0, 0.5], ["Zr", "3f", 0.5671, 0, 0], ["Ni", "1a", 0, 0, 0], ["Ni", "3g", 0.7247, 0, 0.5], ["Ni", "6j", 0.1847, 0.8079, 0], ["Ni", "6k", 0.1204, 0.4855, 0.5], ["As", "3f", 0.3582, 0, 0], ["As", "3f", 0.8219, 0, 0], ["As", "6k", 0.1734, 0.6962, 0.5]], "relaxed_in": "r²SCAN", "starting_structure": "a calculated one from the Materials Project", "slab": {"atoms": 108, "thickness_A": 12.5, "surface_cell": {"a": 3.91, "b": 33.55, "gamma": 90.0}}}, "ground_state": {"method": "r²SCAN", "program": "dft", "energy_above_hull_meV_per_atom": 0, "magnetic_order": "none"}, "notes_on_the_results": {"notes": ["More than 3.5 Å below the face, neighbouring atoms move 0.6 Å against each other as the slab relaxes, so it may no longer be a piece of this crystal. So its figures are unreliable, and none is given as a value.", "The cut breaks 19.8 Y–Ni (3.06 to 3.19 Å), 9.1 Y–As (2.97 to 3.03 Å), 9.1 Zr–Ni (2.97 Å), 8.4 Ni–As (2.26 to 2.41 Å), 3.0 Ni–Ni (2.79 Å) and 2.3 Zr–As (2.65 Å) bonds per nm², for the two new faces together."], "on_the_method": {"known_error": "None applies, since it gives no value."}}, "run_times": {"this_property": ["The learned potential PET-OMat, first guess at the structure, which DFT may not use (36 atoms): 12 s on 4 vCPUs (AMD EPYC).", "The learned potential PET-OMat, screening and relaxations of candidate slabs, 3 runs (at most 112 atoms): from 1.8 min (5 faces) to 2.5 min (1 face) on 16 vCPUs, summing to 6.4 min.", "r²SCAN relaxation in a fixed cell, 4 runs (cell with vacuum): from 61 s (36 atoms, 30 k-points, 6 steps) to 10 min (108 atoms, 20 k-points, 8 steps) on 16 vCPUs, summing to 24 min.", "r²SCAN single point, 7 runs: from 41 s (36 atoms, 70 k-points, cell with vacuum) to 14 min (108 atoms, 28 k-points, cell with vacuum) on 16 vCPUs, summing to 31 min.", "Together these used 16 vCPU-hours.", "These runs were for 4 cuts of its faces together."]}}